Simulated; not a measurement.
{"formula": "NaLi2CrCl6", "space_group": "C2/c", "property": "orbital make-up of the electronic states", "method": {"name": "r²SCAN+U (U = 1 eV on Cr), with Löwdin's projections of the states", "program": "our DFT code", "known_error": "In our tests on eleven compounds of Cr to Ni, VASP's U, which acts on other orbitals than our DFT code's, gave the d states 1 to 9 points more of the valence edge, in one made the lowest empty state another band's, and moved the d states' centre up by up to 0.4 eV and the anion's p down by up to 0.6 in the five where those were compared, while another choice of orbitals often changes a share by 10 to 60% of itself."}, "notes": ["Our DFT code projects the states on free atoms' orbitals, made orthogonal by Löwdin's method, and our own script averages over energy, so counts and shares are approximate.", "A shell's centre is the mean energy of the middle 80% of its filled states, over all its element's atoms, and its marks are the means around their 10% and 90% points. Its count includes its share of the bonds, so a formally empty shell has one too.", "Energies are from the valence-band top, and states are counted down to −17 eV. A shell may have gaps between its marks, so its centre is a mean and needn't be a level. Weight in a distant band can pull a mark far out, and the centre too.", "The U lowers the filled states of the shell that it acts on and raises the empty ones, so these figures depend on its size.", "The shares of the highest filled and the lowest empty state are means over any states that are degenerate with them. Those within 0.3 eV can differ, since a flatter band nearby can outweigh that state.", "The rest of the states lies in shells that aren't named, such as most elements' outer s, or in no orbital, as between the atoms. Most metals' empty p shells aren't projected on, so their neighbours' counts and shares take in part of that weight.", "The remaining notes are on the crystal's structure and ground state.", "In our tests on five chlorides and bromides, the gap in r²SCAN with a U was up to 1.5 eV too narrow.", "r²SCAN+U can choose the wrong magnetic order, or give one to a crystal that really has none."], "caution": "The crystal's structure or ground state is in some doubt; see the notes after the results.", "values": {"filled_shells": {"Cr 3d": {"electrons_per_atom": 4.4, "centre_eV": -2.13, "lower_mark_eV": -4.2, "upper_mark_eV": -0.5}, "Cl 3p": {"electrons_per_atom": 5.6, "centre_eV": -1.73, "lower_mark_eV": -3.2, "upper_mark_eV": -0.5}}, "shares_within_0.3_eV_of_the_valence_band_top_percent": {"Cl 3p": 86, "Cr 3d": 13, "the rest": 1}, "shares_within_0.3_eV_of_the_conduction_band_bottom_percent": {"Cr 3d": 61, "Cl 3p": 32, "the rest": 7}, "shares_of_the_highest_filled_state_percent": {"Cl 3p": 81, "Cr 3d": 18, "the rest": 1}, "shares_of_the_lowest_empty_state_percent": {"Cr 3d": 64, "Cl 3p": 29, "the rest": 7}}, "structure": {"cell": {"a": 11.766, "b": 11.293, "c": 6.664, "beta": 97.67}, "sites": [["Na", "4e", 0, 0.0849, 0.25], ["Li", "8f", 0.1715, 0.4068, 0.3025], ["Cr", "4e", 0, 0.7377, 0.25], ["Cl", "8f", 0.1104, 0.2565, 0.0706], ["Cl", "8f", 0.1197, 0.1097, 0.6384], ["Cl", "8f", 0.1231, 0.4079, 0.6403]], "relaxed_in": "r²SCAN+U (U = 1 eV on Cr)", "starting_structure": "a calculated one from the Alexandria database"}, "ground_state": {"method": "r²SCAN+U", "program": "our DFT code", "energy_above_hull_meV_per_atom": 32, "magnetic_order": "antiferromagnetic", "kind_of_order_is_decided_in_this_method": false}, "notes_on_the_results": {"notes": ["The remaining notes are on the crystal's structure and ground state.", "The magnetic order is undecided, since the lowest states are too close to rank with confidence.", "The gap depends on the order: in r²SCAN+U and on the same k-points, another state, with a net moment of 3.0 μB per formula unit, has a gap that is 0.26 eV narrower."]}, "run_times": {"this_property": ["Our DFT code, r²SCAN+U single point with density of states (20 atoms, 36 k-points, 441-point k-mesh for the density of states, spin-polarised): 2.4 min on 16 vCPUs (Intel Xeon)."]}}